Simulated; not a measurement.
{"formula": "Cu3GaAl2Se6", "space_group": "C2", "property": "point defect", "of": {"defect": "Ga on Cu's site", "site": ["Cu", "2a", 0, 0, 0]}, "method": {"name": "r²SCAN supercell at one k-point, searched from several starting structures in PBEsol, corrected for its size, and set against HSE06's band edges", "program": "VASP 6.6.1, with our DFT code for the band edges and the permittivity, and pydefect 0.10.1 for the correction", "known_error": "This sort of defect wasn't checked systematically, but donors' levels deeper than 0.1 eV were 0.4 eV from measured ones on average, and anion vacancies' 0.6 eV; formation energies were 0.5 eV off for Schottky and Frenkel pairs, nearly all in halides, and a like calculation of neutral oxygen vacancies was 0.8 eV off."}, "notes": ["Only the nearest neighbours are listed, so longer bonds may be left out.", "The remaining notes are on the crystal's structure and ground state.", "r²SCAN puts Cu's and Ag's filled d levels too high, so such a compound's gap is typically 0.6 to 1.1 eV too narrow, and can close."], "caution": "Some of these results are doubtful; see the notes after them.", "structure": {"cell": {"a": 7.919, "b": 11.061, "c": 12.521, "beta": 108.43}, "sites": [["Cu", "2a", 0, 0, 0], ["Cu", "2b", 0, 0.2517, 0.5], ["Cu", "4c", 0.1665, 0.5008, 0.3336], ["Cu", "4c", 0.1666, 0.75, 0.8328], ["Ga", "4c", 0.1668, 0.2505, 0.8337], ["Al", "2a", 0, 0.5005, 0], ["Al", "2b", 0, 0.7507, 0.5], ["Al", "4c", 0.1669, 1.0006, 0.3334], ["Se", "4c", 0.0822, 0.6245, 0.1665], ["Se", "4c", 0.0814, 0.8758, 0.6656], ["Se", "4c", 0.0834, 0.3765, 0.6662], ["Se", "4c", 0.0845, 0.1244, 0.1669], ["Se", "4c", 0.25, 0.3762, 0.0013], ["Se", "4c", 0.2495, 0.626, 0.5011]], "relaxed_in": "r²SCAN", "starting_structure": "a guess, made by putting other elements into another crystal's structure, and relaxing or resizing it with learned potentials"}, "values": {"host_band_gap_eV": 1.91, "stable_charges": null, "transition_levels": [{"charges": "+2/+1", "above_valence_band_eV": null, "below_conduction_band_eV": null}, {"charges": "+1/0", "above_valence_band_eV": null, "below_conduction_band_eV": null}], "formation_energy_with_fermi_level_at_valence_band_top_eV": {"+2": -0.41, "+1": null, "0": 1.91}, "formation_energy_with_fermi_level_in_mid_gap_eV": null, "growth_for_these_energies": {"favours_the_defect": "most", "chemical_potentials_from_elements_at_0_K_eV": {"Ga": -0.47, "Cu": 0.0}, "in_equilibrium_with": ["solid CuAlSe₂ from the Materials Project", "solid GaSe from the Materials Project"]}, "opposite_growth": {"chemical_potentials_from_elements_at_0_K_eV": {"Ga": -1.34, "Cu": 0.0}, "in_equilibrium_with": ["solid CuAlSe₂ from the Materials Project", "solid Cu₂GaSe₃ from OQMD"], "adds_to_formation_energy_eV": 0.87}, "unpaired_electrons": {"+2": 0, "+1": 1, "0": 0}}, "ground_state": {"method": "r²SCAN", "program": "our DFT code", "energy_above_hull_meV_per_atom": 1, "magnetic_order": "none"}, "notes_on_the_results": {"notes": ["Charges from +2 to 0 were calculated, in a supercell of 72 atoms whose images lie 11.1 Å apart. There, at one mean-value k-point, away from Γ, VASP relaxed ten defect structures with PBEsol, and then, with r²SCAN, the best at each charge that the defect held. A relaxation stops, often at its first step in the second functional, once it is predicted to gain under 4 meV more in the first or 8 meV in the second, and that gain is counted. One that runs out of steps may have up to 50 meV left. The size correction (after Kumagai and Oba) uses a static permittivity of 9.6 to 10.1 by axis. Of three sites it is on the one that is lowest at a charge of +2, by 0.02 and 0.05 eV in PBEsol. Its other charges were started only there, and on another site its levels may differ. Of the four sites that Cu has, only three were calculated.", "Aligned by the mean electrostatic potential, HSE06's valence-band top lies 0.66 eV below r²SCAN's, and its conduction-band bottom 0.14 eV above r²SCAN's, whose gap is 1.12 eV with the supercell's settings. Unless it is said below, a deep level stays put while those edges move, so its depth changes by that edge's shift.", "The charges' crossing (+2/0) lies 1.16 eV above the valence-band top.", "At a charge of +2, it has 4 Se at 2.43 Å, where Cu had 4 Se at 2.41 Å. At a charge of 0, it has 3 Se at 2.57 to 2.68 Å, 1 Cu at 2.67 Å, 1 Al at 2.82 Å and 1 Ga at 2.89 Å, where Cu had 4 Se at 2.41 Å (of which 1 Se is now 3.90 Å away), and lies 1.6 Å off the site. At a charge of +1 the defect has the localised electron. 32% of its orbital is on one Ga, with 44% in all on four Se nearby. The Ga's 4 bonds to Se, of 2.43 Å, lengthen by 0.17 Å.", "The following capture's numbers are only for information, and aren't settled, since the energy of one of its two charges isn't. At a charge of +1 the defect can capture a hole from the valence-band top, which frees 1.09 eV. The atoms then move, by 3.5 amu^½ Å in mass-weighted distance, and give 0.44 eV to phonons, so the emission peaks at 0.65 eV. Of that relaxation, 0.04 eV is the correction for the cell's size, mostly for the ions' polarisation beyond it. The motion and its forces are only those within the cell. By the forces that set off that motion, the phonons' mean energy is 22 meV, and so the Huang–Rhys factor is 20. That makes the band 0.23 eV wide at half its height in the cold, and 0.37 eV at 300 K. The two states' parabolas cross 0.24 eV up, which is the classical barrier to capture without light. Any error in HSE06's gap passes into these energies.", "No run was made at a negative charge, since the search stops where PBEsol shows no level of the defect's own for more electrons, so such a state isn't ruled out.", "At a charge of +1 the electron is loosely trapped. In our tests such ones came out up to 1.1 eV deeper than in HSE06, so that charge's energy and levels aren't settled. That charge may be the lowest in mid-gap, so the energy there isn't settled.", "These numbers aren't settled, and are only for information. The charges that came out stable are +2, +1 and 0. With the Fermi level at the valence-band top, the formation energy came out at 0.68 eV at a charge of +1. A localised carrier's energy is from an orbital of the distorted cell without it, and moves with its band edge from r²SCAN to HSE06. Counted from the valence-band top, the runs put the level (+2/+1) at 1.09 eV and the level (+1/0) at 1.23 eV. In mid-gap the formation energy came out at 1.50 eV.", "With the Fermi level less than 0.21 eV above the valence-band top its energy is below zero, so it would form until it had pushed the Fermi level back."]}, "run_times": {"this_property": ["Our DFT code, r²SCAN single point (24 atoms, 24 k-points): 23 s on 4 vCPUs (AMD EPYC).", "Our DFT code, HSE06 single point with band energies (24 atoms, 45 k-points, bands at 1 k-point): 8.0 min on 32 vCPUs (AMD EPYC).", "Our DFT code, r²SCAN single point with band energies (24 atoms, 45 k-points, bands at 4 k-points): 18 s on 16 vCPUs (AMD EPYC).", "Our DFT code, r²SCAN DFPT Γ-point phonons, permittivity and Born charges with their ground state (24 atoms, 45 k-points, 192-point k-mesh for the density and further k-points of its own for the field's response): 12 min on 16 vCPUs (AMD EPYC).", "pydefect, finite-size charge corrections, 14 runs: 2 to 6 s each on 4 vCPUs (AMD EPYC), summing to 48 s.", "Its runs, timed or not, include those on the perfect crystal, and any on an element, but not those behind its hull of competing phases."]}}